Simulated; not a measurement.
{"formula": "Ta3N5", "space_group": "Cmcm", "property": "each d shell's own U and V, and the gap and moments with them", "method": {"name": "linear response for U and V, starting from the crystal as relaxed in r²SCAN", "program": "dft", "settings": {"element": "Ta"}, "run_in": "PBEsol+U+V", "as_run": ["The DFT code calculated U and V by linear response in PBEsol, without spin and with no atom moved, and repeated that until they were self-consistent."], "by_quantity": ["band gap: PBEsol with its own U and V"], "in_general": "U, the repulsion within a d shell, and V, that with the ligands' p shells, come from their occupations' response to shifted levels, self-consistently in PBEsol, on the ground state's structure and magnetic order. A U belongs to its functional and orbitals, here the 2+ ions'. Gaps missed measured ones by 0.7 eV on average. A 3d oxide's valence top can be falsely O p, as in LiCoO₂. The DFT code calculates the states, their responses and each U and V. Our own scripts take means, gaps and orbitals' shares from its outputs, and the middle of any V that it gives only as a range.", "caveats": ["U and V are calculated, but the orbitals on which they act were chosen here partly for giving gaps nearer to some measured ones, perhaps including this crystal's."]}, "notes": ["The DFT code calculated U and V by linear response in PBEsol, without spin and with no atom moved, and repeated that until they were self-consistent."], "values": {"mean_U_by_linear_response_in_eV": 3.71, "mean_V_to_the_ligands_by_linear_response_in_eV": 0.95, "band_gap_by_PBEsol+U+V_in_eV": 1.91, "largest_moment_of_an_atom_by_PBEsol+U+V_in_μB": 0, "d_share_of_the_valence-band_top_by_PBEsol+U+V_in_%": 4}, "structure": {"cell": {"a": 3.873, "b": 10.261, "c": 10.296}, "sites": [["Ta", "4c", 0, 0.1968, 0.25], ["Ta", "8f", 0, 0.1333, 0.56], ["N", "4c", 0, 0.763, 0.25], ["N", "8f", 0, 0.047, 0.1188], ["N", "8f", 0, 0.3079, 0.0741]], "relaxed_in": "r²SCAN", "starting_structure": "a measured one from the Crystallography Open Database"}, "notes_on_the_results": {"notes": ["U: Ta1 3.72 and Ta2 3.70 eV. V: Ta–N 1.02 eV at 1.95 Å and 0.78 eV at 2.26 Å, with 0.83 to 1.05 eV at lengths between.", "Raising the d levels of one Ta atom drives electrons out of its shell at 0.398 per eV with the potential held, and at 0.180 once the other electrons have responded. U is roughly the difference of those two rates' reciprocals.", "Occupations of the natural d orbitals, out of 1: Ta1, 2.84 electrons, 0.36 × 2, 0.24 × 2, 0.22 of each spin; Ta2, 2.88 electrons, 0.37 × 2, 0.26, 0.22 × 2 of each spin.", "Band gap: U and V give 1.91 eV, the same U alone gives 1.80 eV, and plain PBEsol gives 1.17 eV.", "Within 0.3 eV of the k-mesh's band edges, the valence band is 92% N p and 4% Ta d, and the conduction band 95% Ta d and 3% N p. Here d is counted on the 2+ ions' orbitals."]}, "run_times": {"this_calculation": ["PBEsol+U+V self-consistent Hubbard parameters by DFPT with ground states and bands (16 atoms, 18 k-points, 5-point q-mesh): 3.8 min on 16 vCPUs (Intel Xeon)."]}}